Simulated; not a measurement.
{"formula": "CrNpOSe2", "space_group": "C2/m", "property": "electric field gradients and quadrupole couplings", "method": {"name": "r²SCAN", "program": "dft", "known_error": "In our tests on 74 crystals, none a known magnet or with a U, 83 quadrupole couplings lay typically 10% from the measured ones, but small ones can be far off, and in four salts with nearly degenerate d orbitals Fe's Mössbauer splittings were mostly 1.6 to 3 times too large."}, "notes": ["The gradients are for atoms at rest. Vzz is the tensor's principal value of largest size. A coupling is the size of eQVzz/h, for the isotope's tabulated quadrupole moment Q (Stone, IAEA, INDC(NDS)-0833, 2021). A site's number counts its element's sites in the structure's order.", "Spin–orbit coupling is left out, which can move the gradients at and beside Np. In our tests it moved some heavy elements' by next to nothing, and Bi's in Bi₂Se₃ by over half.", "The gradients are those of the magnetic state, whose order, uneven filling of the orbitals or slight distortion can give a site a gradient or an asymmetry that the structure's symmetry forbids. Where it makes a site's atoms differ, the largest is given. An NQR line leaves out the hyperfine field of that order, which would split it.", "The remaining notes are on the crystal's structure and ground state.", "A partly filled 5f shell has several states in r²SCAN, and a calculation can end in one that is up to 0.1 eV per atom above the lowest, with another gap and another ranking of the magnetic orders.", "The ground state's moments on neptunium are the spins alone, without the orbital moments that spin–orbit coupling brings. The real moments on neptunium, and their order, may be quite different, or they may vanish.", "r²SCAN puts the filled 5f levels of neptunium too high and the empty ones too low, which can close a gap, and then makes its magnetic order unreliable.", "Without a U, r²SCAN can turn an insulating sulfide or selenide with moments into a metal, as r²SCAN did GaV₄S₈ in our tests, though most such metals had no gap in HSE06 either.", "r²SCAN can give a metal moments that are too large, or that the real one lacks, and can choose the wrong order."], "caution": "The crystal's structure or ground state is in some doubt; see the notes after the results.", "values": {"sites": {"Cr1": {"Vzz_1e21_V_per_m2": 2.03, "asymmetry": 0.45, "isotope": "53Cr", "quadrupole_coupling_size_MHz": 7.38, "highest_NQR_line_MHz": 3.81}, "Cr2": {"Vzz_1e21_V_per_m2": -4.29, "asymmetry": 0.15, "isotope": "53Cr", "quadrupole_coupling_size_MHz": 15.6, "highest_NQR_line_MHz": 7.81}, "Np": {"Vzz_1e21_V_per_m2": null}, "O": {"Vzz_1e21_V_per_m2": 3.29, "asymmetry": 0.22, "Vzz_axis": "towards a neighbouring Cr", "isotope": "17O", "quadrupole_coupling_size_MHz": 2.03, "highest_NQR_line_MHz": 0.604}, "Se1": {"Vzz_1e21_V_per_m2": -6.67, "asymmetry": 0.35}, "Se2": {"Vzz_1e21_V_per_m2": -9.13, "asymmetry": 0.5}}}, "structure": {"cell": {"a": 11.642, "b": 3.837, "c": 8.242, "beta": 90.84}, "sites": [["Cr", "2a", 0, 0, 0], ["Cr", "2d", 0, 0.5, 0.5], ["Np", "4i", 0.2255, 0, 0.3033], ["O", "4i", 0.3329, 0, 0.5566], ["Se", "4i", 0.0483, 0, 0.7001], ["Se", "4i", 0.3581, 0, 0.9676]], "relaxed_in": "r²SCAN", "starting_structure": "a calculated one from the Open Quantum Materials Database"}, "ground_state": {"method": "r²SCAN", "program": "dft", "energy_above_hull_meV_per_atom": 0, "magnetic_order": "ferromagnetic", "kind_of_order_is_decided_in_this_method": false}, "notes_on_the_results": {"notes": ["In 10²¹ V/m², Vzz comes out as +37.7 (asymmetry 0.06) at Np. That isn't given as a value, since the f shell may be partly filled, and this calculation can't be relied on for which of its orbitals are filled.", "By Löwdin's projections, O's p orbital along the axis of Vzz holds 1.61 electrons, and the two across it 1.65 each on average. These counts move charge from anions to cations, so they compare only between sites with like neighbours, and to about 0.03 electron. In our tests an imbalance of under 0.2 electron followed the gradient poorly.", "At Cr1, Cr2, Se1 and Se2, a coarser mesh of k-points may change the gradient by up to a quarter, or by 0.04 × 10²¹ V/m² where it is small.", "The remaining notes are on the crystal's structure and ground state.", "The magnetic order is undecided, since the lowest states are too close to rank with confidence.", "Spin–orbit coupling takes the ground state's density of states at the Fermi level from 0.24 to 0.32 per eV per atom."]}, "run_times": {"this_property": ["r²SCAN single point with electric field gradients, 2 runs (10 atoms, spin-polarised): 4.7 min (1,080 k-points) and 6.1 min (2,058 k-points) on 16 vCPUs (Intel Xeon).", "r²SCAN single point (10 atoms, 540 k-points, spin-polarised): 2.0 min on 16 vCPUs (Intel Xeon).", "Together these used 3.4 vCPU-hours."]}}